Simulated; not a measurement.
{"material": "amorphous Al₃₁Ti₂₄B₂₃Si₂₂ oxide", "nominal_atomic_percent": {"Al": 11.36, "B": 8.42, "O": 63.37, "Si": 8.06, "Ti": 8.79}, "how_its_cells_were_made": "The learned potential PET-MAD-S 1.6 cooled 6 melts of about 100 atoms (starting temperature 3600 to 4200 K) at 99 to 120 K/ps, with its pressure corrected to DFT's, to 45% of their starting temperature, and then to 300 K in a few ps. VASP, in r²SCAN+rVV10 without spin, then relaxed each glass's atoms and volume at 0 K. Springs kept the hot anions from pairing. So fast a quench leaves more disorder than a real glass has, and the composition may really crystallise or unmix.", "cell": "Number 5 of 6. One cell's values scatter about the glass's.", "atoms_in_the_cell": {"Al": 11, "B": 9, "O": 62, "Si": 8, "Ti": 8}, "structure": {"method": "A learned potential's quench, last relaxed in r²SCAN+rVV10 by our DFT code.", "cubic_cell_side_angstrom": 10.465, "positions_angstrom": {"Al": [[1.51, 1.31, 6.28], [10.29, 9.98, 10.39], [3.47, 10.05, 7.18], [10.15, 1.22, 8.28], [4.37, 6.09, 9.38], [9.14, 2.26, 5.21], [8.49, 3.49, 8.02], [7.78, 0.82, 9.69], [8.33, 9.44, 1.66], [0.33, 6.21, 2.89], [2.61, 1.02, 9.69]], "B": [[4.57, 9.21, 2.54], [4.65, 7.05, 3.78], [5.74, 3.89, 7.3], [6.22, 0.0, 8.05], [3.33, 7.09, 6.96], [0.51, 8.01, 1.26], [8.07, 9.72, 4.58], [0.7, 9.05, 3.65], [6.59, 0.97, 4.68]], "O": [[4.17, 6.31, 7.66], [5.41, 1.56, 4.81], [5.39, 6.59, 4.87], [6.89, 8.0, 6.67], [2.82, 4.44, 1.48], [8.42, 3.59, 1.84], [9.37, 5.07, 7.68], [0.96, 2.33, 7.66], [6.67, 10.0, 4.81], [8.82, 9.76, 5.71], [6.49, 0.99, 0.42], [0.25, 2.19, 2.24], [0.77, 10.24, 3.02], [0.66, 8.77, 4.98], [3.87, 6.33, 3.01], [5.11, 10.45, 2.45], [0.72, 7.98, 2.81], [3.88, 3.87, 3.87], [0.65, 6.55, 1.16], [2.01, 6.79, 6.7], [8.46, 9.32, 3.38], [1.55, 5.25, 3.61], [4.86, 8.43, 3.71], [3.15, 1.18, 8.03], [7.79, 1.48, 4.42], [0.4, 6.65, 9.2], [7.05, 8.58, 0.87], [3.79, 8.29, 6.37], [5.11, 7.61, 9.88], [9.69, 8.55, 0.93], [4.79, 4.66, 10.25], [6.83, 4.77, 3.59], [5.29, 10.09, 7.08], [1.37, 8.84, 0.45], [2.89, 2.79, 9.96], [9.03, 2.2, 6.94], [6.79, 1.19, 8.18], [0.48, 10.36, 7.05], [0.87, 0.84, 9.85], [5.69, 4.12, 5.93], [9.17, 3.78, 4.44], [1.8, 4.74, 8.46], [2.95, 9.23, 8.71], [6.63, 9.54, 9.0], [7.56, 7.06, 9.05], [6.86, 4.1, 8.01], [9.19, 10.31, 8.97], [9.13, 5.91, 2.99], [3.85, 0.25, 0.19], [8.97, 0.51, 0.88], [7.67, 5.83, 5.85], [0.21, 4.03, 0.24], [4.53, 3.53, 7.83], [4.63, 2.46, 1.43], [9.79, 7.7, 6.98], [2.86, 6.65, 10.15], [2.64, 2.86, 6.0], [2.87, 0.35, 5.66], [8.89, 2.4, 9.46], [0.35, 1.59, 4.86], [3.8, 8.6, 1.65], [2.57, 1.64, 3.32]], "Si": [[3.89, 3.58, 0.53], [3.01, 4.93, 3.05], [6.4, 5.26, 5.05], [5.06, 0.92, 1.08], [1.0, 1.34, 3.35], [10.2, 9.14, 6.26], [6.63, 8.16, 9.86], [8.41, 4.49, 3.22]], "Ti": [[5.6, 8.64, 5.79], [3.18, 8.52, 10.36], [3.71, 2.2, 4.64], [9.61, 2.68, 0.88], [0.65, 5.96, 7.63], [8.21, 6.67, 7.38], [2.78, 3.12, 7.88], [1.3, 5.43, 10.28]]}}, "density": {"method": "The volume that VASP's r²SCAN+rVV10 gave after the learned potential's quench.", "known_error": "It was 4% from the measured density (root mean square) in 45 oxide glasses and dense films.", "g_per_cm3": 2.89}, "thermal_conductivity": {"method": "Calculated by the harmonic theory of Allen and Feldman, in r²SCAN+rVV10 without spin, by our plane-wave PAW DFT code. That relaxed the cell's atoms again at its volume, to 0.003 eV/Å, and found its force constants by perturbation theory, at 500 eV and Γ. They were interpolated to 4×4×4 wavevectors, with the long-ranged forces of the Born charges. A mode's diffusivity sums its couplings to the others by the heat flux, and we gave that sum's delta function a Gaussian's standard deviation of 1.5 meV, which is four spacings of the lower half of the modes. The modes have Bose–Einstein statistics, and the structure is frozen at every temperature. Anharmonicity, the long free paths of sound waves, any electrons' heat and a film's interfaces are left out.", "known_error": "It usually reads low, and it failed its check on films. For about 55 bulk oxide glasses at room temperature, it gave a median 0.8 of the measured value, and 0.65 to 1.1 for eight in ten. About a quarter of those were measured as diffusivities, which we multiplied by our own heat capacities. For 19 oxide and nitride films the median was 0.8 too, but that range was 0.5 to 1.6, and it predicted the changes between one laboratory's films no better than assuming none. In–Zn and In–Ga–Zn oxides read 0.45 to 0.75, and no oxide of Hf or Zr could be checked. Other temperatures are nearly unchecked, and the cold values can be much lower still, as Si₃N₄'s was at 100 K.", "at_300_k_w_per_m_k": 1.01, "along_x_y_and_z_at_300_k_w_per_m_k": [1.07, 1.06, 0.912], "by_temperature_w_per_m_k": {"100 K": 0.457, "150 K": 0.665, "200 K": 0.817, "250 K": 0.93, "300 K": 1.01, "400 K": 1.12, "500 K": 1.19, "600 K": 1.23}}, "dielectric_response": {"method": "Perturbation theory in r²SCAN+rVV10 by our DFT code, on a shifted 2×2×2 mesh, with the ions' part from the harmonic modes at Γ. One soft mode can dominate that part in a cell.", "known_error": "These weren't themselves checked against measurements. In 356 oxide cells both constants were a median 2% above those of a method in VASP, whose static constant erred by about 25% against measured oxides. That one was 1.6 to 1.8 times too high for five of nine films with much La or Zr, and only 0.4 to 0.6 of the four highest measured constants, those of Nb₂O₅, SrTa₂O₆, LaLuO₃ and a bismuth borate.", "electronic_dielectric_constant": 3.11, "static_dielectric_constant": 9.87, "mean_born_charges_e": {"Al": 2.84, "B": 2.5, "O": -1.91, "Si": 3.52, "Ti": 4.57}}, "run_times": ["r²SCAN+rVV10 relaxation, perturbation theory with a field and Allen–Feldman sums in our DFT code (98 atoms): 400 s on 16 vCPUs (AMD EPYC)."]}